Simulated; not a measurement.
{"formula": "KHgSnBr5", "space_group": "C2/c", "property": "orbital make-up of the electronic states", "method": {"name": "r²SCAN+rVV10, with Löwdin's projections of the states", "program": "our DFT code", "known_error": "In our tests on 61 crystals, our DFT code and VASP agreed within 0.05 eV on a centre and 1 point on a share nine times in ten, but another choice of orbitals often changes a share by 10 to 60% of itself, and typically moves a centre by 0.1 eV, or by 0.3 for an early metal's d and 0.7 for a metal's p."}, "notes": ["Our DFT code projects the states on free atoms' orbitals, made orthogonal by Löwdin's method, and our own script averages over energy, so counts and shares are approximate.", "A shell's centre is the mean energy of the middle 80% of its filled states, over all its element's atoms, and its marks are the means around their 10% and 90% points. Its count includes its share of the bonds, so a formally empty shell has one too.", "Energies are from the valence-band top, and states are counted down to −17 eV. A shell may have gaps between its marks, so its centre is a mean and needn't be a level. Weight in a distant band can pull a mark far out, and the centre too.", "The shares of the highest filled and the lowest empty state are means over any states that are degenerate with them. Those within 0.3 eV can differ, since a flatter band nearby can outweigh that state.", "These states are calculated without spin–orbit coupling, which would split Br 4p, Hg 5d and Sn 5p.", "The remaining notes are on the crystal's structure and ground state.", "The gap of a halide in r²SCAN+rVV10 is typically 25 to 35% too narrow, by our tests."], "caution": "Some of these results are doubtful; see the notes after them.", "values": {"filled_shells": {"K 3p": {"electrons_per_atom": 6.0, "centre_eV": -13.27, "lower_mark_eV": -13.3, "upper_mark_eV": -13.2}, "Hg 5d": {"electrons_per_atom": 10.0, "centre_eV": -6.66, "lower_mark_eV": -6.9, "upper_mark_eV": -5.2}, "Sn 5s": {"electrons_per_atom": 2.0, "centre_eV": -5.07, "lower_mark_eV": -7.7, "upper_mark_eV": -0.3}, "Sn 5p": {"electrons_per_atom": 1.4, "centre_eV": null, "lower_mark_eV": null, "upper_mark_eV": -2.4}, "Br 4p": {"electrons_per_atom": 5.5, "centre_eV": -2.43, "lower_mark_eV": -4.5, "upper_mark_eV": -1.4}}, "shares_within_0.3_eV_of_the_valence_band_top_percent": {"Br 4p": 66, "Sn 5s": 30, "Sn 5p": 1, "the rest": 2}, "shares_within_0.3_eV_of_the_conduction_band_bottom_percent": {"Br 4p": 33, "Sn 5p": 14, "the rest": 53}, "shares_of_the_highest_filled_state_percent": {"Br 4p": 67, "Sn 5s": 31, "the rest": 1}, "shares_of_the_lowest_empty_state_percent": {"Br 4p": 28, "Sn 5p": 20, "the rest": 51}}, "structure": {"cell": {"a": 9.45, "b": 12.609, "c": 10.409, "beta": 112.94}, "sites": [["K", "4e", 0, 0.3545, 0.25], ["Hg", "4e", 0, 0.6821, 0.25], ["Sn", "4a", 0, 0, 0], ["Br", "4e", 0, 0.0968, 0.25], ["Br", "8f", 0.1352, 0.212, 0.6134], ["Br", "8f", 0.1774, 0.4405, 0.9601]], "relaxed_in": "r²SCAN+rVV10", "starting_structure": "a calculated one from the Alexandria database"}, "ground_state": {"method": "r²SCAN+rVV10", "program": "our DFT code", "energy_above_hull_meV_per_atom": 79, "magnetic_order": "none"}, "notes_on_the_results": {"notes": ["Part of Sn 5p lies far down, among the s bands, which pull its lower mark down to −14.8 eV, and can pull its centre too, which comes out at −4.58 eV, so neither is given as a value.", "The highest energy at which K 3p holds most of the states is −13.23 eV, and the next band begins 6.00 eV above that.", "The rest of the states lies in shells that aren't named, such as most elements' outer s, or in no orbital, as between the atoms. At the conduction-band bottom it is so large that the named shells are a poor description. Most metals' empty p shells aren't projected on, so their neighbours' counts and shares take in part of that weight."]}, "run_times": {"this_property": ["Our DFT code, r²SCAN+rVV10 single point with density of states (16 atoms, 48 k-points, 384-point k-mesh for the density of states): 67 s on 16 vCPUs (Intel Xeon)."]}}